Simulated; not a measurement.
{"formula": "HfFe6Sn6", "space_group": "P6/mmm", "property": "relaxed structure and formation energy", "method": {"name": "r²SCAN", "program": "dft", "known_error": "On magnetic metals in our tests, it missed measured formation enthalpies by 0.08 eV per atom and volumes by 2% on average. Its competing phases and elements may have used any of our builds. Put on one zero, their energies agreed within 0.13 meV per atom in nine of ten, but about one magnetic run in fifty ended in another state."}, "notes": ["A learned potential took the relaxation's first steps, and DFT finished it. No distortion of lower symmetry was looked for, except any that an order of spins or orbitals brings, so the crystal may be unstable against one.", "The values with spin–orbit coupling rest on a further run, with no atom moved and the spins started along c. All the others leave it out.", "The hull is built from a list of measured and predicted phases of these elements, in the same method. Most of those were relaxed by a learned potential and then loosely by DFT, which in a few left the potential's cell as it was.", "In our tests the cohesive energies of 22 transition metals missed by 0.4 eV per atom on average, and a compound carries its elements' errors in proportion.", "A label such as Sn1 counts that element's sites, in the structure's order.", "Our list of phases has no other structure of this formula, so none was compared.", "r²SCAN puts the magnetic metals Cr, Fe and Co too low in energy beside many of their compounds, so one that has been made can seem unstable, most of all where that element is among its competing phases. In our tests, the formation energies of CoSb, Co₂P, Zr₂Co, HfCo₂, FeGe, FeSi and Cr₃Si lay about 0.1 to 0.2 eV per atom above measured ones, but those of Pt's alloys with Cr or Fe (CrPt₃, FePt, FePt₃ and Fe₃Pt) lay about as far below. r²SCAN puts grey tin, the reference for Sn, about 0.1 eV per atom too far below white tin, the metal (against the real difference in Mehl et al., arXiv:2010.07168). So a metal's formation energy can be about 0.1 eV too high for each Sn atom, as our fit to measured intermetallics also finds, with a wide scatter. That changes its energy above the hull only where elemental Sn is a competing phase.", "r²SCAN can give a metal moments that are too large, or that the real one lacks, and can choose the wrong order."], "caution": "Some of these results are doubtful; see the notes after them.", "values": {"formation_energy_eV_per_atom": 0.003, "energy_above_hull_meV_per_atom": 65, "cohesive_energy_eV_per_atom": 4.14, "band_gap_eV": 0.0, "states_at_fermi_level_per_eV_per_atom": 0.25, "unenhanced_sommerfeld_coefficient_mJ_per_K2_per_mol_of_atoms": 0.58, "density_g_per_cm3": 9.19, "volume_Å3_per_atom": 17.04, "magnetic_order": "antiferromagnetic", "kind_of_order_is_decided_in_this_method": true, "net_moment_μB_per_formula_unit": 0.0, "formation_energy_with_spin_orbit_eV_per_atom": 0.005, "band_gap_with_spin_orbit_eV": 0.0, "states_at_fermi_level_with_spin_orbit_per_eV_per_atom": 0.25, "dimensions_of_bonding": 3, "is_polar": false, "nearest_neighbours_Å": {"Fe–Fe": 2.68, "Fe–Sn": 2.7, "Hf–Sn": 2.92}, "neighbours": {"Hf": "8 Sn (2 at 2.92 and 6 at 3.09 Å)", "Fe": "4 Fe at 2.68 Å and 6 Sn (2 at 2.70, 2 at 2.73 and 2 at 2.77 Å)", "Sn1": "6 Fe at 2.70 Å, 3 Sn at 3.09 Å and 3 Hf at 3.09 Å", "Sn2": "6 Fe at 2.73 Å and 9 Sn (3 at 3.09 and 6 at 3.46 Å)", "Sn3": "6 Fe at 2.77 Å, 1 Hf at 2.92 Å and 7 Sn (1 at 3.10 and 6 at 3.46 Å)"}, "shortest_distances_of_other_pairs_Å": {"Hf–Fe": 3.47}, "lowest_mixture_of_other_formulas": [{"formula": "Sn", "share_of_atoms": 0.436}, {"formula": "Hf3Fe8Sn", "space_group": "R3m", "share_of_atoms": 0.308, "formation_energy_eV_per_atom": -0.201, "structure_is_from": "Alexandria"}, {"formula": "Fe", "share_of_atoms": 0.256}], "energy_above_that_mixture_meV_per_atom": 65}, "structure": {"cell": {"a": 5.35, "c": 8.935}, "sites": [["Hf", "1a", 0, 0, 0], ["Fe", "6i", 0.5, 0, 0.2476], ["Sn", "2c", "1/3", "2/3", 0], ["Sn", "2d", "1/3", "2/3", 0.5], ["Sn", "2e", 0, 0, 0.3268]], "relaxed_in": "r²SCAN", "before_relaxation": {"source": "a guess, made by putting other elements into another crystal's structure, and relaxing or resizing it with learned potentials", "space_group": "P6/mmm", "cell": {"a": 5.368, "c": 8.918}, "sites": [["Hf", "1a", 0, 0, 0], ["Fe", "6i", 0.5, 0, 0.2478], ["Sn", "2c", "1/3", "2/3", 0], ["Sn", "2d", "1/3", "2/3", 0.5], ["Sn", "2e", 0, 0, 0.3316]]}}, "notes_on_the_results": {"notes": ["The states at the Fermi level are averaged over about 0.1 eV. Its bands overlap so little that this average may be what gives it most of them, so they and the Sommerfeld coefficient are only rough.", "The formation energy is relative to hcp Hf, ferromagnetic bcc Fe and grey Sn.", "The relaxed crystal is itself among the listed phases, one built by analogy with a form of HfMn₆Sn₆.", "It has no gap, as the valence and conduction bands overlap, by at least 0.14 eV.", "With spin–orbit coupling it has no gap, as the valence and conduction bands overlap by at least 0.13 eV. Without it there is none, as they overlap by at least 0.14 eV. The two overlaps come from different k-points, so a change in them needn't all be the coupling's."]}, "run_times": {"relaxation_and_ground_state": ["The learned potential PET-OMat, first guess at the structure, which DFT may not use (13 atoms): 9 s on 4 vCPUs (AMD EPYC).", "r²SCAN single point, 4 runs (13 atoms): from 7 s (320 k-points, light settings) to 22 s (75 k-points, spin-polarised) on 4 vCPUs, summing to 58 s.", "r²SCAN single point, 16 runs (spin-polarised): from 14 s (13 atoms, 8×8×8 k-mesh, light settings) to 1.9 min (26 atoms, 256 k-points, light settings) on 16 vCPUs (Intel Xeon), summing to 10 min.", "r²SCAN relaxation, 3 runs (13 atoms, 245 k-points, spin-polarised): from 22 s (5 steps) to 61 s (6 steps) on 16 vCPUs (Intel Xeon), summing to 1.8 min.", "r²SCAN single point with band energies, 4 runs (13 atoms, 486 k-points, spin-polarised): from 26 s (bands at 14 k-points) to 94 s (bands at 302 k-points) on 16 vCPUs (Intel Xeon), summing to 4.1 min.", "r²SCAN single point with density of states (13 atoms, 144 k-points, 1,152-point k-mesh for the density of states, spin-polarised): 46 s on 16 vCPUs (Intel Xeon).", "r²SCAN+SOC single point with density of states (13 atoms, 144 k-points, 1,152-point k-mesh for the density of states): 2.0 min on 16 vCPUs (Intel Xeon).", "r²SCAN+SOC single point with band energies (13 atoms, 144 k-points, bands at 11 k-points): 53 s on 16 vCPUs (Intel Xeon).", "Together these used 5.4 vCPU-hours."]}}